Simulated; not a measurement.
{"formula": "NiRhRuO6", "space_group": "P-31c", "property": "Bader charges", "method": {"name": "r²SCAN+U (U = 2.4 eV on Ni), with Bader's analysis of the density", "program": "our DFT code", "known_error": "In our tests on over 100 crystals, our DFT code's and VASP's mean charges of an element differed by 0.01 e in the median, and by about 0.3 e at most, in perchlorates, where our DFT code's match a calculation with all the electrons."}, "notes": ["A Bader charge is not an oxidation state: in a salt it's usually smaller, and in an alloy it also counts how the atoms share the space.", "Our own script averages the atoms' charges, and gives any maximum of the density on a bond between two like atoms of a non-metal or metalloid to those atoms.", "The remaining notes are on the crystal's structure and ground state.", "The ground state leaves out spin–orbit coupling, which is strong on Rh and Ru, and can change or remove the moments, and with them the order and any gap.", "r²SCAN+U can choose the wrong magnetic order, or give one to a crystal that really has none."], "caution": "The crystal's structure or ground state is in some doubt; see the notes after the results.", "structure": {"cell": {"a": 5.031, "c": 8.61}, "sites": [["Ni", "2b", 0, 0, 0], ["Rh", "2c", "1/3", "2/3", 0.25], ["Ru", "2d", "2/3", "1/3", 0.25], ["O", "12i", 0.0018, 0.3468, 0.6284]], "relaxed_in": "r²SCAN+U (U = 2.4 eV on Ni)", "starting_structure": "a calculated one from the Alexandria database"}, "values": {"mean_charges_e": {"Ni": 1.44, "Rh": 1.76, "Ru": 2.08, "O": -0.88}, "mean_basin_volumes_Å3": {"Ni": 8.9, "Rh": 10.2, "Ru": 9.8, "O": 10.9}}, "ground_state": {"method": "r²SCAN+U", "program": "our DFT code", "energy_above_hull_meV_per_atom": 97, "magnetic_order": "antiferromagnetic", "kind_of_order_is_decided_in_this_method": false}, "notes_on_the_results": {"notes": ["The remaining notes are on the crystal's structure and ground state.", "The magnetic order is undecided, since the lowest states are too close to rank with confidence.", "In its magnetic order, a distortion shifts atoms by up to 0.05 Å, which is averaged out in the structure that is given.", "The crystal has moments on Rh and Ru, which have no U, and in our tests on such compounds so narrow a gap in r²SCAN+U was typically a seventh of HSE06's."]}, "run_times": {"this_property": ["Our DFT code, r²SCAN+U single point with Bader charges (18 atoms, 320 k-points, spin-polarised): 46 s on 16 vCPUs (AMD EPYC)."]}}